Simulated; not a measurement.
{"formula": "Cu9Al4", "space_group": "P-43m", "property": "orbital make-up of the electronic states", "method": {"name": "r²SCAN, with Löwdin's projections of the states", "program": "our DFT code", "known_error": "In our tests on 61 crystals, our DFT code and VASP agreed within 0.05 eV on a centre and 1 point on a share nine times in ten, but another choice of orbitals often changes a share by 10 to 60% of itself, and typically moves a centre by 0.1 eV, or by 0.3 for an early metal's d and 0.7 for a metal's p."}, "notes": ["Our DFT code projects the states on free atoms' orbitals, made orthogonal by Löwdin's method, and our own script averages over energy, so counts and shares are approximate.", "A shell's centre is the mean energy of the middle 80% of its filled states, over all its element's atoms, and its marks are the means around their 10% and 90% points. Its count includes its share of the bonds, so a formally empty shell has one too.", "Energies are from the Fermi level, and states are counted down to −12 eV, or −17 for Al 3p. A shell may have gaps between its marks, so its centre is a mean and needn't be a level. Weight in a distant band can pull a mark far out, and the centre too.", "Densities of states are of both spins, and are converged to about 5%, except beside narrow peaks and in dips. Those at the Fermi level are averaged over about 0.1 eV, so beside a steep edge they take in its tail.", "The rest of the states lies in shells that aren't named, such as most elements' outer s, or in no orbital, as between the atoms. Most metals' empty p shells aren't projected on, so their neighbours' counts and shares take in part of that weight."], "values": {"filled_shells": {"Cu 3d": {"electrons_per_atom": 9.7, "centre_eV": -3.6, "lower_mark_eV": -5.0, "upper_mark_eV": -2.3}, "Al 3p": {"electrons_per_atom": 2.7, "centre_eV": -4.02, "lower_mark_eV": -7.9, "upper_mark_eV": -0.8}}, "states_at_the_fermi_level_per_eV_per_atom": 0.22, "mean_states_per_eV_per_atom_in_ranges_from_the_fermi_level": {"−1.5 to 0 eV": 0.34, "−0.3 to 0 eV": 0.19, "0 to 0.3 eV": 0.13, "0 to 1.5 eV": 0.19}, "shares_at_the_fermi_level_percent": {"Al 3p": 43, "Cu 3d": 24, "the rest": 33}, "states_at_the_fermi_level_per_eV_per_atom_of_its_element": {"Cu 3d": 0.076, "Al 3p": 0.3}}, "structure": {"cell": {"a": 8.624}, "sites": [["Cu", "4e", 0.1051, 0.1051, 0.1051], ["Cu", "4e", 0.3308, 0.3308, 0.3308], ["Cu", "4e", 0.8255, 0.8255, 0.8255], ["Cu", "6f", 0.355, 0, 0], ["Cu", "6g", 0.1443, 0.5, 0.5], ["Cu", "12i", 0.1839, 0.1839, 0.5315], ["Al", "4e", 0.6208, 0.6208, 0.6208], ["Al", "12i", 0.3094, 0.3094, 0.0351]], "relaxed_in": "r²SCAN", "starting_structure": "a calculated one from the Materials Project"}, "ground_state": {"method": "r²SCAN", "program": "our DFT code", "energy_above_hull_meV_per_atom": 0, "magnetic_order": "none"}, "notes_on_the_results": {"notes": ["Within 1.5 eV of the Fermi level the density of states, per eV and atom and averaged over about 0.1 eV, is highest (0.49) at the lower end of that range. Within 1.5 eV of the Fermi level it is lowest (0.11) at +0.30 eV."]}, "run_times": {"this_property": ["Our DFT code, r²SCAN single point with density of states (52 atoms, 4×4×4 k-mesh, 8×8×8 k-mesh for the density of states): 6.0 min on 16 vCPUs (Intel Xeon)."]}}